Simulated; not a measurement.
{"formula": "AlTaVO6", "space_group": "P4_2nm", "property": "infrared spectrum", "method": {"name": "r²SCAN+U (U = 1 eV on V), from the harmonic vibrations at Γ and the Born charges, with those charges from Berry phases, and with the electronic permittivity in HSE06", "program": "dft", "known_error": "In our tests of r²SCAN on 200 measured infrared and Raman lines of 41 crystals, half of the frequencies were within 1.6% and nine in ten within 7%, soft ones worst, but no intensity was compared with a measurement; none of those tests was on a magnet."}, "notes": ["In our tests HSE06's electronic permittivity was 5% below the measured one in MnO, and 7 to 25% below PBEsol+U's in four oxides.", "By symmetry, the optical modes are 3B1 + 9B2, seen in Raman spectra alone; 8A1 + 14E, seen in both Raman and infrared spectra; and 3A2, seen in neither.", "Only a few kinds of bond are examined in naming a mode's motion, so it may also stretch others.", "The lines are at their harmonic, transverse frequencies, and a negative one is imaginary. Stability away from Γ wasn't calculated. Intensities are areas, averaged over directions and for a mole of the formula as it's written. A relative one has the largest as 100, and is null where symmetry forbids the line. Brackets give the direction of the field that is absorbed. Only the main shares of the kinetic energy are given.", "The values leave out spin–orbit coupling.", "The remaining notes are on the crystal's structure and ground state.", "r²SCAN+U can choose the wrong magnetic order, or give one to a crystal that really has none.", "A U can give moments to a compound with one d electron that really has none, as it does the metal SrVO₃, and VO₂, whose ions really pair."], "caution": "Some of these results are doubtful; see the notes after them.", "structure": {"cell": {"a": 4.528, "c": 8.878}, "sites": [["Al", "2a", 0, 0, 0], ["Ta", "2a", 0, 0, 0.3383], ["V", "2a", 0, 0, 0.67], ["O", "4c", 0.1907, 0.1907, 0.8363], ["O", "4c", 0.2019, 0.2019, 0.1619], ["O", "4c", 0.2039, 0.2039, 0.4996]], "relaxed_in": "r²SCAN+U (U = 1 eV on V)", "starting_structure": "a calculated one from the Alexandria database"}, "values": {"infrared_active_lines": 22, "strongest_line_cm-1": null, "as_calculated_for_the_unstable_structure": {"strongest_line_cm-1": 157, "its_intensity_km_per_mol": 3253, "total_intensity_km_per_mol": 15083, "highest_polar_longitudinal_frequency_cm-1": 861, "lines": [{"frequency_cm-1": -59, "symmetry": "E (⊥ c)", "relative_intensity": 46, "raman_active": true, "kinetic_energy": "Ta 62%, V 22%, O 15%"}, {"frequency_cm-1": 147, "symmetry": "B2", "relative_intensity": null, "raman_active": true, "kinetic_energy": "Ta 80%"}, {"frequency_cm-1": 157, "symmetry": "E (⊥ c)", "relative_intensity": 100, "raman_active": true, "kinetic_energy": "O 47%, Ta 41%"}, {"frequency_cm-1": 161, "symmetry": "B1", "relative_intensity": null, "raman_active": true, "kinetic_energy": "O 100%"}, {"frequency_cm-1": 206, "symmetry": "E (⊥ c)", "relative_intensity": 5, "raman_active": true, "kinetic_energy": "V 42%, Al 24%, O 23%"}, {"frequency_cm-1": 239, "symmetry": "A2", "relative_intensity": null, "raman_active": false, "kinetic_energy": "O 100%"}, {"frequency_cm-1": 252, "symmetry": "A1 (∥ c)", "relative_intensity": 58, "raman_active": true, "kinetic_energy": "O 52%, Ta 43%"}, {"frequency_cm-1": 275, "symmetry": "A2", "relative_intensity": null, "raman_active": false, "kinetic_energy": "O 100%"}, {"frequency_cm-1": 278, "symmetry": "E (⊥ c)", "relative_intensity": 34, "raman_active": true, "kinetic_energy": "V 55%, O 22%, Ta 17%"}, {"frequency_cm-1": 283, "symmetry": "B2", "relative_intensity": null, "raman_active": true, "kinetic_energy": "V 47%, O 26%"}, {"frequency_cm-1": 305, "symmetry": "E (⊥ c)", "relative_intensity": 8, "raman_active": true, "kinetic_energy": "O 91%"}, {"frequency_cm-1": 335, "symmetry": "E (⊥ c)", "relative_intensity": 0, "raman_active": true, "kinetic_energy": "O 67%, V 23%"}, {"frequency_cm-1": 356, "symmetry": "A1 (∥ c)", "relative_intensity": 68, "raman_active": true, "kinetic_energy": "V 70%, O 23%", "motion": "stretches V–O"}, {"frequency_cm-1": 385, "symmetry": "E (⊥ c)", "relative_intensity": 10, "raman_active": true, "kinetic_energy": "Al 64%, O 24%"}, {"frequency_cm-1": 395, "symmetry": "E (⊥ c)", "relative_intensity": 9, "raman_active": true, "kinetic_energy": "O 61%, Al 31%"}, {"frequency_cm-1": 402, "symmetry": "B2", "relative_intensity": null, "raman_active": true, "kinetic_energy": "Al 46%, O 37%, V 17%"}, {"frequency_cm-1": 402, "symmetry": "B1", "relative_intensity": null, "raman_active": true, "kinetic_energy": "O 100%"}, {"frequency_cm-1": 417, "symmetry": "B1", "relative_intensity": null, "raman_active": true, "kinetic_energy": "O 100%"}, {"frequency_cm-1": 436, "symmetry": "E (⊥ c)", "relative_intensity": 4, "raman_active": true, "kinetic_energy": "O 61%, Al 34%", "motion": "stretches Al–O"}, {"frequency_cm-1": 445, "symmetry": "E (⊥ c)", "relative_intensity": 10, "raman_active": true, "kinetic_energy": "O 92%"}, {"frequency_cm-1": 457, "symmetry": "A1 (∥ c)", "relative_intensity": 17, "raman_active": true, "kinetic_energy": "Al 85%", "motion": "stretches Al–O"}, {"frequency_cm-1": 468, "symmetry": "A2", "relative_intensity": null, "raman_active": false, "kinetic_energy": "O 100%"}, {"frequency_cm-1": 489, "symmetry": "E (⊥ c)", "relative_intensity": 13, "raman_active": true, "kinetic_energy": "O 91%"}, {"frequency_cm-1": 495, "symmetry": "B2", "relative_intensity": null, "raman_active": true, "kinetic_energy": "O 98%"}, {"frequency_cm-1": 517, "symmetry": "E (⊥ c)", "relative_intensity": 0, "raman_active": true, "kinetic_energy": "O 92%", "motion": "stretches Al–O"}, {"frequency_cm-1": 520, "symmetry": "A1 (∥ c)", "relative_intensity": 0, "raman_active": true, "kinetic_energy": "O 98%"}, {"frequency_cm-1": 548, "symmetry": "B2", "relative_intensity": null, "raman_active": true, "kinetic_energy": "O 87%", "motion": "stretches V–O and Al–O"}, {"frequency_cm-1": 558, "symmetry": "E (⊥ c)", "relative_intensity": 55, "raman_active": true, "kinetic_energy": "O 91%"}, {"frequency_cm-1": 560, "symmetry": "A1 (∥ c)", "relative_intensity": 0, "raman_active": true, "kinetic_energy": "O 96%", "motion": "stretches V–O"}, {"frequency_cm-1": 640, "symmetry": "B2", "relative_intensity": null, "raman_active": true, "kinetic_energy": "O 94%", "motion": "stretches Al–O"}, {"frequency_cm-1": 645, "symmetry": "A1 (∥ c)", "relative_intensity": 0, "raman_active": true, "kinetic_energy": "O 98%"}, {"frequency_cm-1": 671, "symmetry": "E (⊥ c)", "relative_intensity": 21, "raman_active": true, "kinetic_energy": "O 94%", "motion": "stretches Al–O"}, {"frequency_cm-1": 699, "symmetry": "B2", "relative_intensity": null, "raman_active": true, "kinetic_energy": "O 69%, V 20%", "motion": "stretches V–O and Al–O"}, {"frequency_cm-1": 720, "symmetry": "A1 (∥ c)", "relative_intensity": 5, "raman_active": true, "kinetic_energy": "O 99%", "motion": "stretches Al–O and V–O"}, {"frequency_cm-1": 755, "symmetry": "B2", "relative_intensity": null, "raman_active": true, "kinetic_energy": "O 87%"}, {"frequency_cm-1": 833, "symmetry": "A1 (∥ c)", "relative_intensity": 0, "raman_active": true, "kinetic_energy": "O 100%"}, {"frequency_cm-1": 866, "symmetry": "B2", "relative_intensity": null, "raman_active": true, "kinetic_energy": "O 98%"}]}}, "ground_state": {"method": "r²SCAN+U", "program": "dft", "energy_above_hull_meV_per_atom": 24, "magnetic_order": "antiferromagnetic"}, "notes_on_the_results": {"notes": ["No line or strength counts as a value, since the structure is unstable.", "The Born charges, as means over directions and each element's atoms, are 3.65 for Al, 7.36 for Ta, 5.78 for V and −2.80 for O. A line's dipole needn't follow from the mean Born charges, since their principal values run from 4.30 to 7.12 for V and from −5.28 to −1.31 for O.", "An imaginary frequency means that in r²SCAN+U the crystal would distort along that vibration. Moving the atoms along the vibration at 59i cm⁻¹ would lower the space group to Cm or Pc, or further, depending on how its components are combined."]}, "run_times": {"this_property": ["r²SCAN+U finite-difference Γ-point phonons with their ground state (18 atoms, 72 k-points, spin-polarised): 5.1 min on 16 vCPUs (Intel Xeon).", "r²SCAN+U single point with Berry-phase polarisation, 22 runs (18 atoms, 196 k-points, spin-polarised): 10 to 45 s each on 16 vCPUs, summing to 9.1 min.", "HSE06 single point (18 atoms, 32 k-points, spin-polarised): 92 s on 16 vCPUs (Intel Xeon).", "HSE06 DFPT permittivity and Born charges with their ground state (18 atoms, 32 k-points, further k-points of its own for the field's response, spin-polarised): 3.6 min on 32 vCPUs (Intel Xeon).", "Together these used 6.1 vCPU-hours."]}}